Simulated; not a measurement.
{"formula": "K2Zn(H2P2O7)2·2H2O", "space_group": "P-1", "property": "point defect", "of": {"defect": "interstitial Zn"}, "method": {"name": "HSE06 supercell at one k-point, with the atoms held where r²SCAN left them after a search in PBEsol, and corrected for its size", "program": "VASP 6.6.1, with our DFT code for the band gap and the permittivities, and pydefect 0.10.1 for the correction"}, "notes": ["Charges from +2 to 0 were calculated, in a supercell of 93 atoms whose images lie 9.6 Å apart. There, at one mean-value k-point, away from Γ, VASP relaxed seven defect structures with PBEsol, and then, with r²SCAN, the best at each charge that the defect held. A relaxation stops, often at its first step in the second functional, once it is predicted to gain under 4 meV more in the first or 8 meV in the second, and that gain is counted. One that runs out of steps may have up to 50 meV left. The size correction (after Kumagai and Oba) uses a static permittivity of 5.1 to 6.6 by axis.", "Each charge's spin was chosen at a k-point that splits degenerate levels, and in PBEsol unless another came close there, so a higher one may be the true one. Only its likeliest places were calculated, so a lower one may have been missed. Only the nearest neighbours are listed, so longer bonds may be left out.", "The remaining notes are on the crystal's structure and ground state.", "The gap in r²SCAN is typically 20 to 30% too narrow, by our tests."], "caution": "Some of these results are doubtful; see the notes after them.", "values": {"host_band_gap_eV": 7.13, "stable_charges": [2, 1, 0], "further_charges_may_be_stable": true, "transition_levels": [{"charges": "+2/+1", "above_valence_band_eV": 3.68, "below_conduction_band_eV": 3.46}, {"charges": "+1/0", "above_valence_band_eV": 4.12, "below_conduction_band_eV": 3.02}]}, "structure": {"cell": {"a": 6.835, "b": 7.364, "c": 7.549, "alpha": 80.39, "beta": 72.46, "gamma": 82.96}, "sites": [["K", "2i", 0.3898, 0.7611, 0.2008], ["Zn", "1a", 0, 0, 0], ["H", "2i", 0.113, 0.3133, 0.7837], ["H", "2i", 0.1278, 0.1747, 0.642], ["H", "2i", 0.2508, 0.4529, 0.0315], ["H", "2i", 0.4477, 0.2259, 0.4266], ["P", "2i", 0.179, 0.2232, 0.2539], ["P", "2i", 0.2502, 0.6873, 0.7409], ["O", "2i", 0.0487, 0.2084, 0.7657], ["O", "2i", 0.0626, 0.7345, 0.6484], ["O", "2i", 0.2079, 0.1046, 0.1027], ["O", "2i", 0.2432, 0.8242, 0.8697], ["O", "2i", 0.2417, 0.488, 0.8317], ["O", "2i", 0.2661, 0.1433, 0.413], ["O", "2i", 0.2671, 0.4153, 0.1639], ["O", "2i", 0.4343, 0.7099, 0.5591]], "relaxed_in": "r²SCAN", "starting_structure": "a measured one from the Crystallography Open Database"}, "ground_state": {"method": "r²SCAN", "program": "our DFT code", "energy_above_hull_meV_per_atom": 0, "magnetic_order": "none"}, "notes_on_the_results": {"notes": ["VASP then ran HSE06 on three of the defect's structures and on the perfect cell, with the atoms held. Those are the states that were stable in r²SCAN or might become so, and the hybrid hasn't tested any other charge. The valence-band top is the perfect cell's highest level, moved by r²SCAN's step from its k-point to the true top, and the gap of 7.1 eV is HSE06's by our DFT code.", "As the Fermi level rises through the gap, the defect's charge goes from +2 to +1, then 0. (+2/+1) lies 3.68 eV above the valence-band top and 3.46 eV below the conduction-band bottom. (+1/0) lies 4.12 eV above the valence-band top and 3.02 eV below the conduction-band bottom. No negative state was found to be stable in the gap.", "Counting from the valence-band top, the study from r²SCAN's energies, in the same gap, has (+2/+1) at 3.52 eV; (+1/0) at 4.07 eV.", "At a charge of +2, it has 4 O at 1.86 to 2.19 Å, and one Zn atom has moved 1.3 Å away from it. At a charge of +1, with one unpaired electron and 62% of the atoms' spin on one Zn, it has 3 O at 2.05 to 2.20 Å, and one K atom has moved 1.6 Å away from it. At a charge of 0, it has 7 H at 2.62 to 3.55 Å, 6 O at 2.67 to 2.90 Å, 4 P at 3.09 to 3.54 Å and 2 K at 3.45 to 3.58 Å.", "No run was made at a negative charge, since the search stops where PBEsol shows no level of the defect's own for more electrons, so such a state isn't ruled out.", "HSE06 often makes so wide a gap too narrow, by a few tenths of an eV or, in the widest, by over 2 eV, so levels may lie further from one edge or both than is given, and one just inside the true gap may be missed."], "on_the_method": {"known_error": "This sort of defect wasn't checked systematically, but donors' levels deeper than 0.1 eV were 0.3 eV from measured ones on average, and anion vacancies' 0.5 eV."}}, "run_times": {"this_property": ["Our DFT code, r²SCAN single point (31 atoms, 36 k-points): 9 s on 16 vCPUs (AMD EPYC).", "Our DFT code, HSE06 single point with band energies (31 atoms, 3×3×3 k-mesh, bands at 1 k-point): 2.9 min on 16 vCPUs (AMD EPYC).", "Our DFT code, r²SCAN single point with band energies (31 atoms, 60 k-points, bands at 4 k-points): 11 s on 16 vCPUs (AMD EPYC).", "Our DFT code, r²SCAN DFPT Γ-point phonons, permittivity and Born charges with their ground state (31 atoms, 36 k-points, further k-points of its own for the field's response): 97 s on 16 vCPUs (AMD EPYC).", "pydefect, finite-size charge corrections, 9 runs: 2 to 4 s each on 4 vCPUs (AMD EPYC), summing to 26 s.", "Its runs, timed or not, include those on the perfect crystal, and the semilocal search for the defect's structures."]}}